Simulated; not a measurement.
{"formula": "Cu3AsS4", "space_group": "Pmn2_1", "property": "refractive index and optical absorption", "method": {"name": "r²SCAN by independent particles, moved to HSE06's gap, without excitons, local fields, phonons or spin–orbit coupling", "program": "dft", "known_error": "In our tests on 54 crystals with direct gaps over 1.2 eV, it missed the refractive index measured below the gap by 3% on average, while Abbe numbers were about a quarter too high, and absorption near the edge was often only half the measured."}, "notes": ["The onsets share the error of HSE06's gap. In our tests on 80 compounds of Cu or Ag, HSE06 missed the measured gap by 0.35 eV on average, and was usually too narrow.", "The remaining notes are on the crystal's structure and ground state.", "r²SCAN puts Cu's and Ag's filled d levels too high, so such a compound's gap is typically 0.6 to 1.1 eV too narrow, and can close."], "caution": "Some of these results are doubtful; see the notes after them.", "structure": {"cell": {"a": 7.375, "b": 6.408, "c": 6.125}, "sites": [["Cu", "2a", 0, 0.1597, 0], ["Cu", "4b", 0.2493, 0.3284, 0.5047], ["As", "2a", 0, 0.8298, 0.4982], ["S", "2a", 0, 0.1573, 0.372], ["S", "2a", 0, 0.8269, 0.8647], ["S", "4b", 0.2489, 0.6625, 0.3748]], "relaxed_in": "r²SCAN", "starting_structure": "a measured one from the Crystallography Open Database"}, "values": {"refractive_index_at_long_wavelengths": 3.3, "electronic_permittivity": 10.9, "refractive_index_at_589_nm": 3.33, "refractive_index_at_589_nm_by_polarisation": {"along a": 3.39, "along b": 3.1, "along c": 3.51}, "birefringence_at_long_wavelengths": 0.067, "birefringence_at_589_nm": 0.408, "abbe_number": null, "onset_of_direct_absorption_at_1_per_μm_eV": 0.97, "onset_above_band_gap_eV": 0.03, "onset_of_direct_absorption_at_10_per_μm_eV": 1.52, "direct_absorption_at_589_nm_per_μm": 21, "efficiency_of_an_ideal_solar_cell_0.5_μm_thick_by_direct_absorption_percent": 30.1}, "measured": ["Measured: refractive index 2.82 (enargite, least principal value).", "Measured: refractive index 2.93 (enargite, middle principal value).", "Measured: refractive index 3.14 (enargite, greatest principal value).", "Measured: refractive index 3.081 (enargite, least principal value).", "Measured: refractive index 3.12 (enargite, greatest principal value)."], "ground_state": {"method": "r²SCAN", "program": "dft", "energy_above_hull_meV_per_atom": 24, "magnetic_order": "none"}, "notes_on_the_results": {"notes": ["Every transition is moved up by 0.78 eV, which makes the least direct gap 0.95 eV, as in HSE06. That is also its band gap.", "The transition across r²SCAN's least direct gap, at Γ, is weak: its Kane energy 2|p|²/m is 0.87 eV, as a mean over polarisations (2.6 along a, 0.00 along b and 0.00 along c). The first transition at that point whose mean Kane energy is 1 eV or more lies 0.09 eV higher.", "Some polarisation reaches 1 per μm at 0.95 eV, and at 1.08 eV all of them do, a spread of 0.13 eV. By axis, it is first reached at 0.95 eV along a, 0.99 eV along b and 1.08 eV along c.", "Up to 8 eV, the mean ε₂, smoothed, has peaks of 6.8 at 2.3 eV, 7.2 at 3.0 eV, 12 at 4.1 eV and 5.6 at 5.9 eV.", "Light of 589 nm lies above the direct gap, so the index there is the real part of a complex one, which we haven't tested and which can change fast with the wavelength. The mean index doesn't rise from 656 nm to 486, where it is 3.36 and 2.99, so it has no Abbe number.", "Sunlight (AM1.5G) offers 51.2 mA/cm² above the band gap of 0.95 eV, of which a film 500 nm thick on a mirror, with no reflection at its front, absorbs 49.7. With only the radiative loss of a perfect absorber with that gap, a film's efficiency would be 30.1%. That is as uncertain as the absorption near the edge.", "The shift exceeds the gap that it corrects, so the strength of the absorption near the edge is uncertain. Local fields, which are strong in a molecule or a molecular ion, would lower the index most along its bonds, and can halve the birefringence."]}, "run_times": {"this_property": ["HSE06 single point with band energies, 2 runs (16 atoms, 54 k-points): 1.7 min (bands at 2 k-points) and 2.0 min (bands at 4 k-points) on 16 vCPUs (AMD EPYC).", "HSE06 single point (16 atoms, 54 k-points): 58 s on 16 vCPUs (AMD EPYC).", "r²SCAN single point with independent-particle optics, 2 runs (16 atoms, 120 k-points): 39 s (1 k-point for the optics, 20 empty bands) and 13 min (58 empty bands) on 4 vCPUs (AMD EPYC).", "Together these used 2.2 vCPU-hours."]}}